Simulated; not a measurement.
{"formula": "K(NH3)2NH2", "space_group": "C222_1", "property": "surface energy and band edges", "of": {"face": "(0 1 0)", "termination": "2 H, with 2 N at 1.01 Å beneath it as cut"}, "method": {"name": "r²SCAN+rVV10 on a slab, with HSE06 for the band edges that are marked so", "program": "dft", "known_error": "In our tests on ten faces, ionisation energies were on average 0.4 eV off in HSE06 and 0.8 in r²SCAN, and up to 1.1 and 1.7 too low (MgO), and seven faces' affinities 0.3 and 0.4 eV off on average, and up to 0.9 and 1.2; the surface energy is untested."}, "notes": ["Layers, chains or molecules can stay where the learned potential left them, with forces under the limit, so the outer atoms' moves are unsure.", "The cut isn't flat, but goes round some atoms.", "The slab is bare and stoichiometric. A learned potential (PET-OMat) chose its cut and starting positions, from which r²SCAN+rVV10 relaxed it, with its middle held. A reconstruction may have been missed.", "The remaining notes are on the crystal's structure and ground state.", "The gap in r²SCAN+rVV10 is typically 20 to 30% too narrow, by our tests."], "values": {"surface_energy_J_per_m2": 0.21, "ionisation_energy_eV": 3.44, "electron_affinity_eV": 0.44, "ionisation_energy_hse06_eV": 4.0, "electron_affinity_hse06_eV": 0.0, "tensile_surface_stress_averaged_over_directions_N_per_m": 0.3, "outer_atoms_move_out_from_slab_middle_A": {"H": 0.01}}, "structure": {"cell": {"a": 6.699, "b": 9.759, "c": 6.514}, "sites": [["K", "4b", 0, 0.0619, 0.25], ["N", "4a", 0.6783, 0, 0], ["N", "8c", 0.2307, 0.1799, 0.912], ["H", "8c", 0.0818, 0.4968, 0.8783], ["H", "8c", 0.1314, 0.3426, 0.4695], ["H", "8c", 0.2072, 0.2829, 0.9378], ["H", "8c", 0.2438, 0.1649, 0.7574]], "relaxed_in": "r²SCAN+rVV10", "starting_structure": "a calculated one from the Materials Project", "slab": {"atoms": 120, "thickness_A": 24.4, "surface_cell": {"a": 6.51, "b": 6.7, "gamma": 90.0}}}, "ground_state": {"method": "r²SCAN+rVV10", "program": "dft", "energy_above_hull_meV_per_atom": 0, "magnetic_order": "none"}, "notes_on_the_results": {"notes": ["The cut breaks only long contacts and hydrogen bonds, 9.2 K–N (3.27 Å) and 9.2 H···N (2.17 Å) per nm², for the two new faces together."]}, "run_times": {"this_property": ["The learned potential PET-OMat, first guess at the structure, which DFT may not use (24 atoms): 16 s on 4 vCPUs (Intel Xeon).", "The learned potential PET-OMat, screening and relaxations of candidate slabs, 4 runs: from 4.2 min (at most 128 atoms, 1 face) to 11 min (at most 128 atoms, 12 faces) on 16 vCPUs (AMD EPYC), summing to 27 min.", "r²SCAN+rVV10 relaxation in a fixed cell, 8 runs (cell with vacuum): from 14 s (72 atoms, 9 k-points, 6 steps) to 83 s (96 atoms, 6 k-points, 12 steps) on 16 vCPUs, summing to 5.2 min.", "r²SCAN+rVV10 single point, 12 runs (cell with vacuum): from 8 s (48 atoms, 6 k-points) to 50 s (144 atoms, 12 k-points) on 16 vCPUs, summing to 3.7 min.", "r²SCAN+rVV10 single point, 3 runs (24 atoms): from 17 s (80 k-points) to 19 s (96 k-points) on 4 vCPUs (Intel Xeon), summing to 55 s.", "r²SCAN+rVV10 single point with band energies, 4 runs (cell with vacuum): from 46 s (120 atoms, 12 k-points, bands at 16 k-points) to 64 s (144 atoms, 12 k-points, bands at 14 k-points) on 16 vCPUs (Intel Xeon), summing to 3.7 min.", "r²SCAN+rVV10 single point with band energies, 2 runs (24 atoms, bands at 1 k-point): 13 s (36 k-points) and 13 s (48 k-points) on 4 vCPUs (Intel Xeon).", "HSE06 single point with band energies (24 atoms, 36 k-points, bands at 1 k-point): 18 s on 16 vCPUs (Intel Xeon).", "HSE06 single point, 4 runs (cell with vacuum): from 17 s (48 atoms, 6 k-points) to 94 s (96 atoms, 4 k-points) on 16 vCPUs, summing to 3.3 min.", "Together these used 12 vCPU-hours.", "These runs were for 4 cuts of its faces together."]}}